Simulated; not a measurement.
{"series": "The ions of MCl2(cod), in the gas", "what_changes": "the central atom, M", "about": "These values are gathered from the members' own records, and the series may have further members that aren't given here. A pair of members is compared in the methods that have both. The methods disagree on it if two put it in opposite orders, each by more than any stated margin, and it's otherwise too close to tell if one is within that margin. Signs are counted likewise. A percentage is null where the mean size is within the margin. Agreement between methods doesn't show that they're right.", "quantities": [{"quantity": "the vertical ionisation energy, in eV", "methods_and_checks": ["Single points in PySCF, in a triple-zeta basis with diffuse functions (quadruple zeta for CCSD(T)), on ωB97X-D3(BJ) structures, with a shared spin–orbit shift and, unless the value is vertical, zero-point energy. A member may never have been made. The check that follows covers only the members that are marked as within it. On 24 measured vertical ionisation energies of transition metals' compounds (d⁰ and d¹⁰ halides and oxides, metallocenes and two carbonyls), ωB97M-V is off by a mean of 0.22 eV (2.3%), which passes the limit of 5% that was set beforehand, as do its trends."], "members": [{"member": "NiCl2(cod)", "ωB97M-V": 9.32, "PBE0-D3(BJ)": 8.9, "r²SCAN-D4": 8.42, "B2GP-PLYP-D3(BJ)": 9.07}, {"member": "PdCl2(cod)", "ωB97M-V": 9.1, "PBE0-D3(BJ)": 8.79, "r²SCAN-D4": 8.59, "B2GP-PLYP-D3(BJ)": 9.08}, {"member": "PtCl2(cod)", "ωB97M-V": 9.01, "PBE0-D3(BJ)": 8.72, "r²SCAN-D4": 8.53, "B2GP-PLYP-D3(BJ)": 8.83}], "agreement": {"margin": 0.05, "all methods": {"on_each_member's_sign": {"agree": 3, "disagree": 0}, "on_each_pair's_order": {"agree": 1, "disagree": 2}}, "PBE0-D3(BJ) against ωB97M-V": {"on_each_member's_sign": {"agree": 3, "disagree": 0}, "on_each_pair's_order": {"agree": 3, "disagree": 0}, "mean_difference": -0.34, "mean_absolute_difference_as_percent_of_the_mean_size": 3.7, "mean_absolute_difference_in_changes_between_members_as_percent_of_their_mean_size": 41.9}, "r²SCAN-D4 against ωB97M-V": {"on_each_member's_sign": {"agree": 3, "disagree": 0}, "on_each_pair's_order": {"agree": 1, "disagree": 2}, "mean_difference": -0.63, "mean_absolute_difference_as_percent_of_the_mean_size": 6.9, "mean_absolute_difference_in_changes_between_members_as_percent_of_their_mean_size": 135.5}, "B2GP-PLYP-D3(BJ) against ωB97M-V": {"on_each_member's_sign": {"agree": 3, "disagree": 0}, "on_each_pair's_order": {"agree": 2, "disagree": 0, "too_close_to_tell": 1}, "mean_difference": -0.15, "mean_absolute_difference_as_percent_of_the_mean_size": 1.6, "mean_absolute_difference_in_changes_between_members_as_percent_of_their_mean_size": 74.2}}}, {"quantity": "the adiabatic ionisation energy, in eV", "methods_and_checks": ["Single points in PySCF, in a triple-zeta basis with diffuse functions (quadruple zeta for CCSD(T)), on ωB97X-D3(BJ) structures, with a shared spin–orbit shift and, unless the value is vertical, zero-point energy. A member may never have been made. Each ion has the lowest form that any start reached. Other isomers weren't searched for, and may lie lower. The check that follows covers only the members that are marked as within it. On 23 measured adiabatic ionisation energies of transition metals' compounds (small oxides, carbonyls, Cp compounds and three monofluorides), ωB97M-V is off by a mean of 0.22 eV (2.9%), which passes the limit of 5% that was set beforehand, as do its trends."], "members": [{"member": "NiCl2(cod)", "note": "NiCl2(cod)⁺ has 1 new Cl–C contact at a bonding distance (1.84 Å). So this value isn't comparable with an intact ion's. In ωB97M-V, NiCl2(cod)⁺ is a mixture of spins (⟨S²⟩ is 1.00, against 0.75 for a pure doublet), and no energy is corrected for that.", "ωB97M-V": 8.47, "PBE0-D3(BJ)": 8.25, "r²SCAN-D4": 8.01, "B2GP-PLYP-D3(BJ)": 8.71}, {"member": "PdCl2(cod)", "ωB97M-V": 8.59, "PBE0-D3(BJ)": 8.38, "r²SCAN-D4": 8.36, "B2GP-PLYP-D3(BJ)": 8.56}, {"member": "PtCl2(cod)", "ωB97M-V": 8.85, "PBE0-D3(BJ)": 8.65, "r²SCAN-D4": 8.62, "B2GP-PLYP-D3(BJ)": 8.83}], "agreement": {"margin": 0.05, "all methods": {"on_each_member's_sign": {"agree": 3, "disagree": 0}, "on_each_pair's_order": {"agree": 2, "disagree": 1}}, "PBE0-D3(BJ) against ωB97M-V": {"on_each_member's_sign": {"agree": 3, "disagree": 0}, "on_each_pair's_order": {"agree": 3, "disagree": 0}, "mean_difference": -0.21, "mean_absolute_difference_as_percent_of_the_mean_size": 2.4, "mean_absolute_difference_in_changes_between_members_as_percent_of_their_mean_size": 5.3}, "r²SCAN-D4 against ωB97M-V": {"on_each_member's_sign": {"agree": 3, "disagree": 0}, "on_each_pair's_order": {"agree": 3, "disagree": 0}, "mean_difference": -0.307, "mean_absolute_difference_as_percent_of_the_mean_size": 3.6, "mean_absolute_difference_in_changes_between_members_as_percent_of_their_mean_size": 60.5}, "B2GP-PLYP-D3(BJ) against ωB97M-V": {"on_each_member's_sign": {"agree": 3, "disagree": 0}, "on_each_pair's_order": {"agree": 2, "disagree": 1}, "mean_difference": 0.0633, "mean_absolute_difference_as_percent_of_the_mean_size": 1.1, "mean_absolute_difference_in_changes_between_members_as_percent_of_their_mean_size": 71.1}}}, {"quantity": "the adiabatic electron affinity, in eV", "methods_and_checks": ["Single points in PySCF, in a triple-zeta basis with diffuse functions (quadruple zeta for CCSD(T)), on ωB97X-D3(BJ) structures, with a shared spin–orbit shift and, unless the value is vertical, zero-point energy. A member may never have been made. Each ion has the lowest form that any start reached. Other isomers weren't searched for, and may lie lower. The check that follows covers only the members that are marked as within it. On 36 measured adiabatic electron affinities of transition metals' compounds (mostly oxides and carbonyls, with only two halides), ωB97M-V is off by a mean of 0.20 eV (9.8%), which passes the limit of 12% that was set beforehand, as do its trends."], "members": [{"member": "NiCl2(cod)", "ωB97M-V": 2.23, "PBE0-D3(BJ)": 2.19, "r²SCAN-D4": 2.4, "B2GP-PLYP-D3(BJ)": 2.85}, {"member": "PdCl2(cod)", "note": "PdCl2(cod)⁻ has 2 stretched or broken Pd–C bonds (4.99, 5.17 Å). So this value isn't comparable with an intact ion's.", "ωB97M-V": 2.13, "PBE0-D3(BJ)": 1.86, "r²SCAN-D4": 1.65, "B2GP-PLYP-D3(BJ)": 1.72}, {"member": "PtCl2(cod)", "ωB97M-V": 1.22, "PBE0-D3(BJ)": 1.15, "r²SCAN-D4": 1.18, "B2GP-PLYP-D3(BJ)": 1.15}], "agreement": {"margin": 0.05, "all methods": {"on_each_member's_sign": {"agree": 3, "disagree": 0}, "on_each_pair's_order": {"agree": 3, "disagree": 0}}, "PBE0-D3(BJ) against ωB97M-V": {"on_each_member's_sign": {"agree": 3, "disagree": 0}, "on_each_pair's_order": {"agree": 3, "disagree": 0}, "mean_difference": -0.127, "mean_absolute_difference_as_percent_of_the_mean_size": 6.8, "mean_absolute_difference_in_changes_between_members_as_percent_of_their_mean_size": 22.8}, "r²SCAN-D4 against ωB97M-V": {"on_each_member's_sign": {"agree": 3, "disagree": 0}, "on_each_pair's_order": {"agree": 3, "disagree": 0}, "mean_difference": -0.117, "mean_absolute_difference_as_percent_of_the_mean_size": 12.4, "mean_absolute_difference_in_changes_between_members_as_percent_of_their_mean_size": 64.4}, "B2GP-PLYP-D3(BJ) against ωB97M-V": {"on_each_member's_sign": {"agree": 3, "disagree": 0}, "on_each_pair's_order": {"agree": 3, "disagree": 0}, "mean_difference": 0.0467, "mean_absolute_difference_as_percent_of_the_mean_size": 19.7, "mean_absolute_difference_in_changes_between_members_as_percent_of_their_mean_size": 102.0}}}, {"quantity": "the peak of the total cross section for ionisation by electrons, in Å²", "methods_and_checks": ["The binary-encounter-Bethe (BEB) model, on PySCF's Hartree–Fock orbitals with its threshold moved to DFT's ionisation energy, or on G₀W₀'s levels from ωB97X-D3(BJ). Both have core potentials beyond Ne. On 1 measured peak cross section of a transition metal's compound, BEB on Hartree–Fock's levels is off by 0.30 Å² (2.0%), but that is too few to judge."], "members": [{"member": "NiCl2(cod)", "BEB on Hartree–Fock's levels": 26.4, "BEB on G₀W₀'s levels": 29.9}, {"member": "PdCl2(cod)", "BEB on Hartree–Fock's levels": 29.1, "BEB on G₀W₀'s levels": 34.1}, {"member": "PtCl2(cod)", "BEB on Hartree–Fock's levels": 29.9, "BEB on G₀W₀'s levels": 34.8}], "agreement": {"BEB on G₀W₀'s levels against BEB on Hartree–Fock's levels": {"on_each_member's_sign": {"agree": 3, "disagree": 0}, "on_each_pair's_order": {"agree": 3, "disagree": 0}, "mean_difference": 4.47, "mean_absolute_difference_as_percent_of_the_mean_size": 15.7, "mean_absolute_difference_in_changes_between_members_as_percent_of_their_mean_size": 42.9}}}, {"quantity": "the mean static electronic polarisability, in Å³", "methods_and_checks": ["ωB97M-V without its VV10 term, in PySCF, with all electrons in x2c-TZVPPall and diffuse functions. The polarisability is the electronic part alone, from the dipole in small static fields. The check that follows covers only the members that are marked as within it. On 16 measured polarisabilities (of hydrides, halides, three metallocenes and OsO4), ωB97M-V is off by a mean of 0.31 Å³ (3.6%), which passes the limit of 6% that was set beforehand, as do its trends."], "members": [{"member": "NiCl2(cod)", "ωB97M-V": 21.4}, {"member": "PdCl2(cod)", "ωB97M-V": 23.1}, {"member": "PtCl2(cod)", "ωB97M-V": 22.8}]}]}